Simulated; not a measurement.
{"formula": "GdNiP", "space_group": "P6_3/mmc", "property": "surface energy and work function", "of": {"face": "(0 0 0 1)", "terminations": ["Gd, with NiP at 1.98 Å beneath it as cut", "NiP, with Gd at 1.98 Å beneath it as cut"]}, "method": {"name": "r²SCAN on a slab", "program": "dft", "known_error": "In our r²SCAN tests on four faces of Fe and Ni, work functions were 0.25 to 1.0 eV too low, and Fe's mean surface energy matched measurement; other magnets' are untested."}, "notes": ["The slab was started in the crystal's magnetic order, and no other was tried at the face.", "The surface stress is rough: in our test on one face of a metal, it went from 0.8 to 1.9 N/m with the mesh and the thickness.", "The moments are sizes, for each element's outermost atoms, however deep those lie. Each is within a sphere whose radius is about 0.4 of its atom's shortest bond, so a change in that bond at the face changes the value by that alone.", "The cut breaks 22.9 Gd–Ni (2.98 Å) and 22.9 Gd–P (3.00 Å) bonds per nm², for the two new faces together.", "The slab's two sides differ, so its energy and stress are their means, and any pair of numbers is in the order of the terminations.", "The slab is bare and stoichiometric. A learned potential (PET-OMat, with Tb for Gd) chose its cut and starting positions, from which r²SCAN relaxed it, with its middle held. A reconstruction may have been missed, and no other thickness was tried.", "The remaining notes are on the crystal's structure and ground state.", "r²SCAN can choose the wrong magnetic order in a metal."], "structure": {"cell": {"a": 3.887, "c": 15.821}, "sites": [["Gd", "2a", 0, 0, 0], ["Gd", "2b", 0, 0, 0.25], ["Ni", "4f", "1/3", "2/3", 0.1259], ["P", "4f", "1/3", "2/3", 0.624]], "relaxed_in": "r²SCAN", "starting_structure": "a calculated one from the Open Quantum Materials Database", "slab": {"atoms": 12, "thickness_A": 15.8, "surface_cell": {"a": 3.89, "b": 3.89, "gamma": 120.0}}}, "values": {"mean_surface_energy_J_per_m2": 1.81, "work_function_eV": [3.43, 5.1], "mean_tensile_surface_stress_averaged_over_directions_N_per_m": 1.4, "outer_atoms_move_out_from_slab_middle_A": [{"Gd": -0.13}, {"P": -0.1, "Ni": 0.08}], "moment_within_spheres_of_topmost_atoms_μB": [{"Gd": 7.29}, {"Gd": 7.02}], "their_moment_within_spheres_in_the_crystal_μB": [{"Gd": 7.12}, {"Gd": 7.11}]}, "ground_state": {"method": "r²SCAN", "program": "dft", "energy_above_hull_meV_per_atom": 0, "magnetic_order": "ferromagnetic"}, "notes_on_the_results": {"notes": ["Another cut of this face gives 1.82 J/m².", "Another cut of this face gives 1.85 J/m²."]}, "run_times": {"this_property": ["The learned potential PET-OMat, first guess at the structure, which DFT may not use (12 atoms): 17 s on 4 vCPUs (AMD EPYC).", "The learned potential PET-OMat, screening and relaxations of candidate slabs, 3 runs (at most 96 atoms): from 26 s (1 face) to 3.5 min (13 faces) on 16 vCPUs, summing to 4.8 min.", "r²SCAN relaxation in a fixed cell, 6 runs (spin-polarised, cell with vacuum): from 22 s (12 atoms, 100 k-points, 4 steps) to 4.2 min (60 atoms, 20 k-points, 5 steps) on 16 vCPUs (AMD EPYC), summing to 14 min.", "r²SCAN single point, 8 runs (spin-polarised): from 23 s (12 atoms, 196 k-points, cell with vacuum) to 4.9 min (60 atoms, 42 k-points, cell with vacuum) on 16 vCPUs (AMD EPYC), summing to 18 min.", "r²SCAN single point (12 atoms, 1,092 k-points, spin-polarised): 3.0 min on 16 vCPUs (AMD EPYC).", "r²SCAN single point (24 atoms, 630 k-points, spin-polarised): 6 s on one H100 GPU.", "Together these used 11 vCPU-hours and 6 s of an H100.", "These runs were for 6 cuts of its faces together."]}}